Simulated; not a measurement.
{"formula": "CsPb2NpCl8", "space_group": "P-1", "property": "orbital make-up of the electronic states", "method": {"name": "r²SCAN+U (U = 1 eV on Np), with Löwdin's projections of the states", "program": "dft", "known_error": "We haven't tested it with a U on an f shell, and without a U another choice of orbitals often changes a share by 10 to 60% of itself, and typically moves a centre by 0.1 eV, or by 0.3 for an early metal's d and 0.7 for a metal's p."}, "notes": ["The DFT code projects the states on free atoms' orbitals, made orthogonal by Löwdin's method, and our own script averages over energy, so counts and shares are approximate.", "A shell's centre is the mean energy of the middle 80% of its filled states, over all its element's atoms, and its marks are the means around their 10% and 90% points. Its count includes its share of the bonds, so a formally empty shell has one too.", "Energies are from the valence-band top, and states are counted down to −12 eV, or −17 for Cs 5p, Pb 6s, Pb 6p, Np 6d and Cl 3p. A shell may have gaps between its marks, so its centre is a mean and needn't be a level. Weight in a distant band can pull a mark far out, and the centre too.", "The U lowers the filled states of the shell that it acts on and raises the empty ones, so these figures depend on its size.", "In reality the 5f states of Np are much changed by spin–orbit coupling and by correlation, which are left out, so their figures are only a rough guide.", "The shares of the highest filled and the lowest empty state are means over any states that are degenerate with them. Those within 0.3 eV can differ, since a flatter band nearby can outweigh that state.", "The rest of the states lies in shells that aren't named, such as most elements' outer s, or in no orbital, as between the atoms. Most metals' empty p shells aren't projected on, so their neighbours' counts and shares take in part of that weight.", "The empty d shell of Cs isn't projected on, so the other atoms' shares take in part of that weight.", "The d shell of Np is wide enough to take in part of the neighbours' states, so its weight in the filled states can be too high.", "These states are calculated without spin–orbit coupling, which would split Cs 5p and Pb 6p.", "The remaining notes are on the crystal's structure and ground state.", "The ground state's moments on neptunium are the spins alone, without the orbital moments that spin–orbit coupling brings. The real moments on neptunium, and their order, may be quite different, or they may vanish.", "With spin–orbit coupling a gap in r²SCAN+U is usually too narrow, so it needn't be nearer the real one than the gap without.", "r²SCAN+U can choose the wrong magnetic order, or give one to a crystal that really has none."], "caution": "The crystal's structure or ground state is in some doubt; see the notes after the results.", "values": {"filled_shells": {"Cs 5p": {"electrons_per_atom": 6.0, "centre_eV": -7.6, "lower_mark_eV": -7.7, "upper_mark_eV": -7.2}, "Pb 6s": {"electrons_per_atom": 2.0, "centre_eV": -7.3, "lower_mark_eV": -8.8, "upper_mark_eV": -1.9}, "Pb 6p": {"electrons_per_atom": 1.2, "centre_eV": null, "lower_mark_eV": null, "upper_mark_eV": -2.7}, "Np 6d": {"electrons_per_atom": 1.6, "centre_eV": null, "lower_mark_eV": null, "upper_mark_eV": -2.7}, "Np 5f": {"electrons_per_atom": 4.2, "centre_eV": -0.29, "lower_mark_eV": -1.9, "upper_mark_eV": 0.0}, "Cl 3p": {"electrons_per_atom": 5.5, "centre_eV": -2.91, "lower_mark_eV": -4.1, "upper_mark_eV": -2.1}}, "shares_within_0.3_eV_of_the_valence_band_top_percent": {"Np 5f": 90, "Cl 3p": 8, "Pb 6p": 1, "the rest": 1}, "shares_within_0.3_eV_of_the_conduction_band_bottom_percent": {"Pb 6p": 66, "Np 5f": 10, "Cl 3p": 7, "Np 6d": 5, "Pb 6s": 1, "the rest": 11}, "shares_of_the_highest_filled_state_percent": {"Np 5f": 85, "Cl 3p": 13, "Pb 6s": 1, "the rest": 1}, "shares_of_the_lowest_empty_state_percent": {"Pb 6p": 75, "Cl 3p": 5, "Np 6d": 4, "Pb 6s": 1, "the rest": 15}, "other_spins_edge_below_the_valence_band_top_eV": 1.59, "other_spins_edge_above_the_conduction_band_bottom_eV": 0.03, "top_and_bottom_have_opposite_spins": false}, "structure": {"cell": {"a": 6.689, "b": 6.658, "c": 9.362, "alpha": 84.56, "beta": 84.5, "gamma": 89.27}, "sites": [["Cs", "1a", 0, 0, 0], ["Pb", "2i", 0.5059, 0.5121, 0.2453], ["Np", "1b", 0, 0, 0.5], ["Cl", "2i", 0.2496, 0.8456, 0.7], ["Cl", "2i", 0.265, 0.8701, 0.2853], ["Cl", "2i", 0.245, 0.3418, 0.4834], ["Cl", "2i", 0.2543, 0.4234, 0.0523]], "relaxed_in": "r²SCAN+U (U = 1 eV on Np)", "starting_structure": "a calculated one from the Alexandria database"}, "ground_state": {"method": "r²SCAN+U", "program": "dft", "energy_above_hull_meV_per_atom": 81, "magnetic_order": "ferromagnetic", "kind_of_order_is_decided_in_this_method": false}, "notes_on_the_results": {"notes": ["Part of Pb 6p lies far down, among the s bands, which pull its lower mark down to −15.1 eV, and can pull its centre too, which comes out at −5.16 eV, so neither is given as a value.", "Part of Np 6d lies far down, among the s bands, which pull its lower mark down to −15.3 eV, and can pull its centre too, which comes out at −5.58 eV, so neither is given as a value.", "The highest energy at which Cs 5p holds most of the states is −7.46 eV, and the next band begins 2.85 eV above that.", "The remaining notes are on the crystal's structure and ground state.", "The magnetic order is undecided, since the lowest states are too close to rank with confidence.", "The gap depends on the order: in r²SCAN+U and on the same k-points, another state, with opposed spins and no net moment, has a gap that is 0.06 eV wider.", "The electrons with a U may settle in several states, and this is the lowest that a search found in this cell."]}, "run_times": {"this_property": ["r²SCAN+U single point with density of states (12 atoms, 48 k-points, 486-point k-mesh for the density of states, spin-polarised): 2.4 min on 16 vCPUs (Intel Xeon)."]}}